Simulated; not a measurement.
{"formula": "NpIr2B2C", "space_group": "I4/mmm", "property": "Mössbauer parameters", "of": {"nucleus": "193Ir"}, "method": {"name": "r²SCAN", "program": "dft", "known_error": "These runs use the DFT code's usual PAW data, as the ground state did."}, "notes": ["The hyperfine field rests on the calculated magnetic order, leaves out its orbital and dipolar parts, which can be as large, and isn't given as a value. It has hardly been tested at this nucleus, and may be several times off.", "Spin–orbit coupling is left out, which can move the gradients at and beside Np and Ir. In our tests it moved some heavy elements' by next to nothing, and Bi's in Bi₂Se₃ by over half.", "The gradients are those of the magnetic state, whose order, uneven filling of the orbitals or slight distortion can give a site a gradient or an asymmetry that the structure's symmetry forbids.", "The remaining notes are on the crystal's structure and ground state.", "A partly filled 5f shell has several states in r²SCAN, and a calculation can end in one that is up to 0.1 eV per atom above the lowest, with another gap and another ranking of the magnetic orders. In our tests, r²SCAN's volumes for metals with moments on uranium, plutonium or americium ran from 6% too small to 15% too large.", "The ground state's moments on neptunium are the spins alone, without the orbital moments that spin–orbit coupling brings. The real moments on neptunium, and their order, may be quite different, and in many such metals they vanish.", "DFT can miss strong correlation in the 5f bands of neptunium, so the real states at the Fermi level may be quite different.", "r²SCAN can give a metal moments that are too large, or that the real one lacks, and can choose the wrong order."], "caution": "The crystal's structure or ground state is in some doubt; see the notes after the results.", "structure": {"cell": {"a": 3.823, "c": 10.383}, "sites": [["Np", "2a", 0, 0, 0], ["Ir", "4d", 0, 0.5, 0.25], ["B", "4e", 0, 0, 0.3539], ["C", "2b", 0, 0, 0.5]], "relaxed_in": "r²SCAN", "starting_structure": "a calculated one from the Alexandria database"}, "values": {"sites": {"Ir": {"isomer_shift_mm_per_s": 0.61, "quadrupole_splitting_mm_per_s": 6.44, "Vzz_1e21_V_per_m2": 41.8, "asymmetry": 0.01, "Vzz_axis": "along c", "contact_hyperfine_field_T": null}}}, "ground_state": {"method": "r²SCAN", "program": "dft", "energy_above_hull_meV_per_atom": 0, "magnetic_order": "ferromagnetic", "kind_of_order_is_decided_in_this_method": false}, "notes_on_the_results": {"notes": ["The parameters are for atoms at rest. Velocities are for the γ ray of 73 keV. The splitting has the sign of eQVzz, for the ground level's tabulated quadrupole moment Q of +751 mb (Stone, IAEA, INDC(NDS)-0833, 2021).", "At Ir the calculation gives a contact hyperfine field of −34.2 T, counted as positive along the crystal's net spin moment.", "By Löwdin's projections in the DFT code, Ir's d orbitals hold 7.87 electrons, and dxy + dx²−y² − (dxz + dyz)/2 − dz² is −0.22, with z along the axis of Vzz. These counts move charge from anions to cations, so they compare only between sites with like neighbours, and to about 0.03 electron. A positive imbalance makes Vzz more positive, but uneven p orbitals, which aren't counted, often outweigh it.", "The isomer shift is against Ir metal, from the density at the nucleus by a straight line that is fitted to the measured shifts of 7 sites. So few sites make the known error itself unsure, and five of them are complex ions, which we calculated in salts of our own choice.", "The remaining notes are on the crystal's structure and ground state.", "The magnetic order is undecided, since an order that lay near or below parallel spins in rougher runs has no final run on this structure.", "A distortion to a lower symmetry strains the crystal by up to 0.3%, which is averaged out in the structure that is given."]}, "run_times": {"this_property": ["r²SCAN single point with electric field gradients, 2 runs (12 atoms, 1,512 k-points, spin-polarised): 2.2 to 2.8 min each on 16 vCPUs (Intel Xeon).", "r²SCAN search for the lowest filling of the orbitals with electric field gradients (12 atoms, 1,512 k-points, spin-polarised): 8.9 min on 16 vCPUs (Intel Xeon).", "r²SCAN single point with electric field gradients on a coarser k-mesh as a check, 2 runs (12 atoms, 750 k-points, spin-polarised): 55 to 74 s each on 16 vCPUs (Intel Xeon).", "r²SCAN search for the lowest filling of the orbitals with electric field gradients on a coarser k-mesh as a check (12 atoms, 750 k-points, spin-polarised): 5.5 min on 16 vCPUs (Intel Xeon).", "r²SCAN single point (12 atoms, 750 k-points, spin-polarised): 8.4 min on 16 vCPUs (AMD EPYC).", "Together these used 8.0 vCPU-hours."]}}